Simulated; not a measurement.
{"material": "amorphous SiO₂/largely crystalline HfO₂ with an oxide layer of 75% In and 25% Ti", "family": "dipole layers between amorphous silica and largely crystalline hafnia", "design": {"dopant": "In", "codopant": "Ti", "share": 25}, "added_cations_1e14_per_cm2": {"In": 5.44, "Ti": 1.81}, "method": "Learned potentials made this structure. NEP89 quenched the two films, and PET-MAD relaxed them, and then, with every mass set to 25 u, melted the middle of the stack at 5000 K, held it at 3200 K for 4.5 ps, cooled it to 1400 K in 9 ps and then to 100 K, and relaxed it. r²SCAN at 500 eV (PAW, Γ point, dipole correction) then relaxed it for up to 12 steps, towards 0.12 eV/Å. Atoms tagged 0 stayed where the potentials put them, and those tagged 2 moved as one body. The undoped stacks' and crystalline oxides' values were calculated beforehand in the DFT code, with the same PAW files. A threshold shift is the vacuum step of a blank, which is the same stack with a layer of HfO₂, less this stack's.", "check_against_measurements": "This method missed its check: for six elements, differences between mean shifts were 0.32 V off, where 0.25 was allowed and predicting no change gives 0.44. That supports a large change's direction, and not its size. The other quantities are unchecked. No measured shift was compared for In. Measured with Ti alone, in other stacks: about +0.25 V for 1 nm of its oxide (Maeng et al., Applied Physics Letters 96, 082905, 2010).", "limits": "There is no silicon channel, gate metal or fixed charge, and the layer was put at the interface by hand. The potentials have no explicit long-range electrostatics. PET-MAD's energies favour large dipoles more than r²SCAN's do, so it probably exaggerates differences between layers. The slab's free faces can set its gap. The melt's height is fixed by an assumed volume for each oxide, which the added thickness mostly repeats.", "note": "This is one small glass. Its step scatters from glass to glass by 0.6 to 1.2 V, depending on the layer, so only the mean of many is a prediction. A state's shares are as the DFT code divides it among the atoms, and another division would give other shares.", "zero_of_the_shifts": "The blank only adds HfO₂ to HfO₂, which should shift nothing, yet its vacuum step lies 0.26 ± 0.05 V from that of the stack with no layer, for an unknown cause. So the zero of these shifts is unsure by about that much, and those from the blank were mostly more negative than the measured ones. This layer's mean shift is negative from the blank and positive from the stack with no layer, so the calculation doesn't show which way it moves a threshold.", "threshold_shift_of_all_cells_V": {"mean": -0.043, "standard_error": 0.065, "cells": 127, "mean_from_the_stack_with_no_layer": 0.22}, "r2SCAN": {"vacuum_step_hafnia_less_silica_eV": -1.156, "slab_gap_eV": 3.066, "highest_filled_state_shares": {"Si": 0.0, "O": 0.95, "Hf": 0.03, "In": 0.01, "Ti": 0.01}, "lowest_empty_state_shares": {"Si": 0.02, "O": 0.48, "Hf": 0.04, "In": 0.44, "Ti": 0.02}, "threshold_shift_V": 0.305, "largest_force_left_eV_per_angstrom": 0.109, "dopants": {"In": {"effective_coordination_number": 4.9, "oxygen_bond_angstrom": 2.139, "share_of_its_oxygens_on_Si": 0.19, "share_of_its_oxygens_on_Hf": 0.73}, "Ti": {"effective_coordination_number": 4.58, "oxygen_bond_angstrom": 1.888, "share_of_its_oxygens_on_Si": 0.0, "share_of_its_oxygens_on_Hf": 0.8}}, "Si_O_Si_bridges": 45, "oxygens_on_one_Si": 6, "O_O_bonds": 0}, "structure_from_the_learned_potentials": {"cell_angstrom": [10.5, 10.5, 29.0], "elements": "Si O Si O O O O O O Si O O O O Si Si O Si O Si O O O O Si O Si Si O O Si O O Si Si Si O O O Si O Si O O O Si Si Si Si O O O O O O O O O O O Si Si O O Si O O Si O O O O O O O Hf Hf O O Hf O O O Hf O O Hf O Hf O O Hf O Hf O O Hf Hf O O Hf O O Hf O O O O Hf Hf Hf O O O O O Hf O Hf O O O O O O O O Hf Hf O O O Hf Hf Hf O O O O O O Hf Hf O O O In O O O In Ti In O O O O O O In In O In O Ti", "tags": "000101000011010100011110011110011111011001010010000110010001110111100011112121111121212121212111112212112121222211122122222112111221221212221222111111111111111111111", "positions_angstrom": [[9.522, 5.212, 6.574], [1.116, 10.161, 7.784], [8.882, 2.516, 6.567], [2.869, 9.45, 11.932], [2.77, 6.05, 5.742], [9.971, 3.74, 15.111], [8.828, 3.955, 5.79], [6.67, 3.954, 9.14], [2.35, 8.626, 5.859], [1.227, 9.735, 6.195], [0.632, 5.221, 12.22], [8.739, 6.102, 12.372], [7.623, 1.512, 6.3], [4.52, 8.12, 10.401], [9.323, 7.994, 6.514], [3.472, 4.449, 9.264], [2.025, 3.406, 5.479], [4.542, 7.228, 9.025], [2.175, 1.933, 7.53], [2.719, 0.436, 11.352], [9.092, 1.156, 10.67], [0.674, 1.835, 9.557], [3.101, 4.659, 12.676], [5.944, 7.46, 8.206], [6.15, 8.318, 6.826], [1.205, 0.77, 11.803], [7.404, 6.891, 11.846], [9.387, 7.668, 9.58], [2.817, 0.411, 9.725], [8.635, 5.38, 7.942], [1.447, 2.0, 6.072], [7.225, 9.984, 10.826], [6.135, 2.229, 11.138], [7.349, 9.898, 12.446], [0.069, 1.71, 11.077], [2.144, 5.361, 11.603], [1.71, 0.561, 5.352], [4.24, 3.085, 9.594], [7.09, 8.286, 12.796], [3.375, 7.465, 6.31], [9.518, 6.581, 5.731], [5.4, 1.702, 12.511], [7.717, 8.217, 6.406], [4.452, 5.703, 9.545], [3.365, 7.484, 7.935], [2.111, 4.739, 6.455], [9.777, 5.452, 11.308], [8.258, 4.146, 8.917], [6.875, 0.624, 7.466], [3.033, 4.495, 7.751], [9.944, 7.774, 8.02], [6.162, 0.334, 13.026], [10.403, 2.888, 12.119], [5.924, 9.937, 6.918], [8.842, 2.826, 8.165], [9.606, 9.198, 10.06], [4.935, 7.755, 5.855], [0.576, 4.932, 6.954], [10.242, 9.147, 5.825], [8.772, 10.147, 13.114], [8.505, 10.373, 9.904], [5.787, 2.661, 9.608], [5.98, 1.523, 8.458], [7.872, 7.271, 10.282], [3.522, 8.015, 11.689], [9.019, 4.374, 10.345], [3.948, 7.727, 13.241], [1.67, 0.915, 8.682], [10.326, 1.927, 6.195], [8.086, 10.448, 8.311], [2.169, 4.544, 10.214], [10.345, 6.591, 10.281], [8.65, 8.565, 19.283], [2.143, 4.81, 15.256], [1.478, 4.578, 23.644], [3.318, 2.365, 19.563], [8.483, 6.023, 22.114], [10.179, 5.794, 17.931], [4.852, 0.739, 15.748], [8.296, 10.121, 18.082], [1.535, 2.467, 16.696], [1.5, 0.898, 19.927], [6.726, 2.188, 21.638], [10.192, 2.194, 19.418], [1.471, 2.135, 23.581], [6.778, 6.062, 17.919], [3.227, 3.431, 23.22], [0.858, 8.546, 18.527], [6.728, 3.438, 23.224], [5.162, 5.499, 15.388], [4.981, 9.829, 23.64], [5.099, 4.888, 17.502], [10.225, 7.43, 21.623], [1.675, 10.275, 18.193], [8.847, 9.391, 16.321], [8.442, 6.114, 19.924], [9.906, 9.816, 14.703], [6.33, 2.115, 15.916], [6.731, 10.157, 21.827], [8.484, 9.835, 23.638], [8.416, 4.722, 18.228], [3.231, 4.902, 21.828], [3.433, 9.046, 18.518], [10.26, 7.201, 19.433], [10.228, 10.157, 21.817], [5.064, 6.494, 19.928], [3.226, 2.18, 21.632], [1.525, 3.374, 19.208], [4.981, 0.772, 22.118], [10.231, 8.684, 23.206], [1.479, 0.769, 22.106], [10.22, 2.184, 21.626], [0.873, 8.551, 14.447], [4.875, 3.585, 19.086], [1.447, 6.274, 20.04], [8.479, 2.142, 23.59], [4.981, 6.02, 22.117], [8.477, 0.884, 19.847], [3.232, 8.683, 23.21], [6.741, 7.436, 21.632], [3.234, 7.429, 21.628], [3.233, 10.153, 21.82], [4.975, 4.581, 23.648], [3.255, 5.681, 17.795], [6.567, 0.91, 17.68], [1.48, 7.387, 23.576], [0.27, 1.032, 14.902], [4.841, 9.944, 17.345], [3.879, 4.169, 14.475], [8.491, 7.392, 23.589], [6.73, 4.908, 21.835], [10.229, 0.657, 17.941], [8.479, 0.776, 22.112], [1.48, 6.015, 22.11], [6.828, 7.402, 19.463], [4.974, 2.138, 23.594], [8.372, 3.453, 19.716], [4.986, 7.388, 23.587], [8.48, 4.586, 23.645], [10.23, 4.902, 21.824], [6.366, 8.954, 18.249], [6.736, 8.685, 23.216], [10.226, 3.432, 23.216], [1.482, 9.829, 23.631], [3.882, 1.334, 12.031], [8.202, 1.611, 15.63], [2.816, 8.677, 14.837], [2.77, 2.365, 14.32], [2.433, 6.906, 11.314], [3.44, 1.102, 17.986], [3.167, 7.176, 19.36], [2.972, 1.637, 16.0], [6.623, 2.195, 19.504], [6.12, 6.103, 12.395], [5.492, 2.724, 13.797], [4.361, 3.228, 16.328], [6.892, 3.652, 17.17], [9.74, 3.226, 17.686], [4.699, 8.466, 15.77], [1.424, 4.578, 17.325], [5.649, 7.15, 14.243], [4.927, 1.06, 20.077], [0.983, 3.476, 13.766], [2.417, 10.267, 16.212], [9.914, 2.247, 16.022]]}, "structure_after_r2SCAN": {"cell_angstrom": [10.5, 10.5, 29.0], "elements": "Si O Si O O O O O O Si O O O O Si Si O Si O Si O O O O Si O Si Si O O Si O O Si Si Si O O O Si O Si O O O Si Si Si Si O O O O O O O O O O O Si Si O O Si O O Si O O O O O O O Hf Hf O O Hf O O O Hf O O Hf O Hf O O Hf O Hf O O Hf Hf O O Hf O O Hf O O O O Hf Hf Hf O O O O O Hf O Hf O O O O O O O O Hf Hf O O O Hf Hf Hf O O O O O O Hf Hf O O O In O O O In Ti In O O O O O O In In O In O Ti", "tags": "000101000011010100011110011110011111011001010010000110010001110111100011112121111121212121212111112212112121222211122122222112111221221212221222111111111111111111111", "positions_angstrom": [[9.522, 5.212, 6.574], [1.116, 10.161, 7.784], [8.882, 2.516, 6.567], [2.848, 9.404, 11.972], [2.77, 6.05, 5.742], [9.727, 3.464, 14.888], [8.828, 3.955, 5.79], [6.67, 3.954, 9.14], [2.35, 8.626, 5.859], [1.227, 9.735, 6.195], [0.651, 5.178, 12.195], [8.779, 6.115, 12.36], [7.623, 1.512, 6.3], [4.5, 8.143, 10.37], [9.323, 7.994, 6.514], [3.473, 4.443, 9.259], [2.025, 3.406, 5.479], [4.542, 7.228, 9.025], [2.175, 1.933, 7.53], [2.685, 0.369, 11.331], [9.051, 1.09, 10.656], [0.639, 1.812, 9.523], [3.203, 4.715, 12.549], [5.944, 7.46, 8.206], [6.15, 8.318, 6.826], [1.17, 0.723, 11.754], [7.39, 6.761, 11.779], [9.38, 7.617, 9.566], [2.789, 0.35, 9.709], [8.635, 5.38, 7.942], [1.447, 2.0, 6.072], [7.141, 9.894, 10.712], [6.175, 2.178, 11.091], [7.26, 9.726, 12.321], [0.027, 1.651, 11.027], [2.146, 5.358, 11.541], [1.71, 0.561, 5.352], [4.248, 3.085, 9.592], [6.926, 8.143, 12.665], [3.375, 7.465, 6.31], [9.518, 6.581, 5.731], [5.402, 1.584, 12.393], [7.717, 8.217, 6.406], [4.443, 5.706, 9.553], [3.365, 7.484, 7.935], [2.111, 4.739, 6.455], [9.794, 5.433, 11.292], [8.258, 4.146, 8.917], [6.875, 0.624, 7.466], [3.033, 4.495, 7.751], [9.944, 7.774, 8.02], [6.144, 0.223, 12.935], [10.338, 2.858, 12.019], [5.924, 9.937, 6.918], [8.842, 2.826, 8.165], [9.571, 9.139, 10.074], [4.935, 7.755, 5.855], [0.576, 4.932, 6.954], [10.242, 9.147, 5.825], [8.732, 9.864, 12.89], [8.474, 10.311, 9.888], [5.793, 2.661, 9.59], [5.98, 1.523, 8.458], [7.868, 7.171, 10.231], [3.471, 7.974, 11.615], [8.997, 4.37, 10.347], [3.944, 7.537, 13.097], [1.67, 0.915, 8.682], [10.326, 1.927, 6.195], [8.086, 10.448, 8.311], [2.146, 4.513, 10.171], [10.359, 6.549, 10.247], [8.53, 8.119, 18.895], [1.993, 4.599, 15.038], [1.32, 4.078, 23.268], [3.149, 1.958, 19.235], [8.325, 5.523, 21.738], [10.012, 5.381, 17.57], [4.643, 0.435, 15.488], [8.139, 9.7, 17.743], [1.354, 2.19, 16.352], [1.331, 0.447, 19.58], [6.568, 1.688, 21.262], [10.037, 1.742, 19.085], [1.313, 1.635, 23.206], [6.706, 5.706, 17.564], [3.069, 2.93, 22.844], [0.754, 8.087, 18.162], [6.57, 2.937, 22.849], [5.043, 5.241, 15.253], [4.823, 9.329, 23.265], [4.948, 4.575, 17.354], [10.067, 6.93, 21.247], [1.501, 9.858, 17.844], [8.681, 8.982, 15.975], [8.308, 5.677, 19.583], [9.852, 9.436, 14.451], [6.14, 1.802, 15.639], [6.573, 9.657, 21.452], [8.326, 9.335, 23.263], [8.271, 4.299, 17.927], [3.073, 4.401, 21.453], [3.273, 8.701, 18.222], [10.122, 6.766, 19.071], [10.069, 9.656, 21.441], [4.919, 6.009, 19.458], [3.068, 1.68, 21.257], [1.358, 2.941, 18.914], [4.823, 0.272, 21.743], [10.073, 8.184, 22.831], [1.321, 0.269, 21.73], [10.062, 1.684, 21.251], [0.796, 8.145, 14.211], [4.712, 3.18, 18.864], [1.295, 5.812, 19.668], [8.321, 1.642, 23.214], [4.823, 5.52, 21.741], [8.328, 0.425, 19.501], [3.074, 8.183, 22.835], [6.583, 6.936, 21.256], [3.076, 6.929, 21.252], [3.075, 9.653, 21.444], [4.817, 4.081, 23.273], [3.078, 5.303, 17.516], [6.432, 0.521, 17.348], [1.322, 6.887, 23.2], [0.098, 0.708, 14.612], [4.712, 9.66, 17.141], [3.772, 3.96, 14.312], [8.332, 6.892, 23.213], [6.572, 4.408, 21.459], [10.075, 0.233, 17.592], [8.321, 0.276, 21.736], [1.322, 5.515, 21.734], [6.706, 6.996, 19.111], [4.816, 1.638, 23.218], [8.227, 3.02, 19.423], [4.828, 6.888, 23.211], [8.322, 4.086, 23.27], [10.072, 4.402, 21.449], [6.228, 8.601, 18.005], [6.578, 8.185, 22.841], [10.068, 2.932, 22.84], [1.324, 9.329, 23.255], [3.896, 1.258, 11.905], [8.006, 1.293, 15.325], [2.724, 8.351, 14.652], [2.65, 2.185, 14.044], [2.358, 6.911, 11.185], [3.223, 0.745, 17.645], [2.992, 6.817, 19.024], [2.794, 1.339, 15.681], [6.466, 1.784, 19.156], [6.176, 5.868, 12.31], [5.434, 2.576, 13.693], [4.179, 2.938, 16.129], [6.693, 3.256, 16.971], [9.565, 2.79, 17.404], [4.598, 8.181, 15.621], [1.275, 4.225, 17.091], [5.598, 6.885, 14.128], [4.773, 0.561, 19.668], [0.854, 3.4, 13.673], [2.163, 9.974, 15.873], [9.707, 1.909, 15.697]]}, "run_times": ["melt and quench of 2 cells with the learned potential PET-MAD, 64 runs (165 atoms): 2,012 to 5,506 s each on 4 vCPUs (AMD EPYC, Intel Xeon).", "r²SCAN relaxation, 127 runs (165 atoms): 102 to 1,129 s each on 16 vCPUs (AMD EPYC, Intel Xeon).", "HSE06 single point, 4 runs (165 atoms): 474 to 1,427 s each on 16 vCPUs (AMD EPYC, Intel Xeon)."]}